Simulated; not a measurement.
{"subject": "A step of wet etching: the Ge–Ge bond of Ge(OGeH₃)(GeH₃)₂–GeH₃, attacked in water by peracetic acid, as an oxidant, with 3 further water molecules", "context": "The cluster is a free molecule that stands for one site of germanium under its native oxide, with no lattice to hold it. The etchant is met in mixtures of HF, H₂O₂ and acetic acid. Clusters and etchants are crossed systematically, so this needn't be a workable etch, and one step's rate isn't a film's etch rate.", "cluster_smiles": "[GeH3][O][Ge:1]([GeH3])([GeH3])[GeH3:2]", "etchant_smiles": "[OH:3][O:4]C(C)=O", "numbered_atoms": "1 is the centre, 2 leaves it, and 3 or an atom like it attacks, and parts from 4. Protons on N, O, S and halogens are free to move, so the names are of the starting forms.", "total_charge": 0, "method": {"search": "A learned potential (OrbMol-v2), with a correction for the solvent that we fitted to DFT, searched at random for the complexes, intermediates and saddles, with protons passing directly or by way of the other molecules. It kept only paths on which the named etchant breaks the named bond, though a water may bind the centre too, and which leave the cluster's other bonds whole. So an attack by another of the molecules, on another bond or on a capping group may be faster. Most of that search ran on a quicker network that we taught to copy the potential, which then refined the lowest. All structures are closed shells, so no path by way of radicals, or of the solid's own electrons and holes, was searched.", "structures_and_vibrations": "B3LYP-D4 in PySCF, in a C-PCM continuum of water with SMD's radii (but at least 2 Å for metals), then converged the lowest candidates, followed each saddle downhill to both its ends by relaxations in short steps, and gave the vibrations, by differences of its forces. Its basis is def2-SVP on H to F, and def2-TZVP on heavier atoms without the main groups' f functions, with diffuse functions on N, chalcogens and halogens. Every structure, vibration and energy here is from DFT or beyond. ", "energies": "Final energies are single points by PySCF, in the def2-TZVPD basis with density fitting, in SMD's continuum of water at 25 °C, with SMD18's radii for Br and I and at least 2 Å for each metal. Elements past Kr have def2's scalar-relativistic core potentials, and there is no other relativity, no spin–orbit coupling and no counterpoise correction. The second continuum is C-PCM, with 1.2 times the van der Waals radii (1.32 Å for H, and at least 2.4 Å for metals) and no surface tensions. The values in a vacuum are on the same structures. There most ions with two or more negative charges don't bind their last electrons, which only the basis holds in.", "charges_and_bond_orders": "Charges, Wiberg's bond orders (both in intrinsic atomic orbitals) and frontier levels are ωB97M-V's in SMD. Atoms are numbered by their lines in that point's own structure, and angles are in degrees.", "free_energies": "A free energy adds to each method's energy the zero-point and thermal terms of a rigid rotor and harmonic oscillator, with Grimme's free-rotor entropy for soft modes, at 1 mol/L. Each state is the lowest arrangement that was found for it, with no symmetry number or entropy of conformers, so values are for one bond. Changes of conformer and of hydrogen bonds, the moves of protons away from an intermediate's centre or within the reactants' and products' complexes, and a metal's uptake of water are all taken to be fast.", "barriers_and_rates": "The barrier is the largest rise in free energy along the path, from the separate reactants, their complex, or any intermediate that is reached before that rise's top. B3LYP-D4, with estimated thermal terms, judges which minima off the path are so reached. But where such a minimum seemed deep enough to raise the barrier, and its way in lay within about 30 kJ/mol of that top, ωB97M-V at 25 °C settles it for all methods. Every method's barrier is along the path that is lowest by ωB97M-V, which needn't be its own lowest. Rates are Eyring's, with no tunnelling or recrossing. The continuum is that of pure water at 25 °C at every temperature, which is a rough stand-in for a hot or concentrated bath, and its own entropy is counted in the energy. Bringing molecules together costs a gas's entropy here, so a barrier from the separate reactants probably grows too fast with temperature, by roughly 15 kJ/mol in 100 K, and these rates give no reliable activation energy."}, "known_errors": "These calculations missed their check against measurements, in every method. On 31 measured rates of molecules in water, ωB97M-V's barriers are 13 kJ/mol (17%) off on average, which is over a hundredfold in rate. It orders 49 of 53 clearly different pairs of molecules' rates rightly, but its differences are about as far off as the measured ones are large. Against 19 etch rates of Si, Ge and their compounds, each taken as one site's barrier, it's 27 kJ/mol (30%) off, and orders only 16 of 21 clear pairs rightly, so it doesn't predict selectivities. Its 22 activation energies are 30 kJ/mol (51%) too low on average. No molecule tested an oxidation, fluoride's attack on Si, or any bond of Si or Ge but Si–O, and nothing tested HfO₂, ZrO₂, a low-k film or any III–V compound but AlN. For bonds of Ge, ωB97M-V rightly makes SiGe slower than Si in TMAH, but with a barrier 40 kJ/mol (46%) too high. That of Ge in H₂O₂ is 57 (83%) too high, which wrongly makes it slower than Si there, though it really etches far faster. In our oxidations by peroxides, ωB97M-V is on average 14 kJ/mol (about 12% of the barrier) above CCSD(T) at 100 highest saddles whose O–O is over 1.7 Å, by up to 49, but on average level with it at 292 shorter ones. So a barrier with a long O–O is probably too high, and its choice between two mechanisms with unlike O–O lengths is unreliable. The products' complex is the lowest oxidised form that was found, which may lie further steps beyond the last saddle. In our own tests, three new searches in place of the one, with an earlier and less thorough way of following them up, moved 102 barriers by 4 kJ/mol (6%) on average, 13 of them by over 10, and by at most 26. Converging and vibrating the structures again in a triple-zeta basis on every atom moved 21 smaller cases' barriers by 1.2 kJ/mol (1.4%) on average, and by at most 4. The forces leave out the grid's response. Adding it, on a finer grid, moved 34 structures' free energies by 0.3 kJ/mol on average (0.4% of a typical barrier), and by at most 3.", "separate_reactants": {"about": "The zero of every level is the cluster alone at 1 mol/L, and the etchant together with its waters at 1 mol/L, each in the continuum.", "cluster": {"centre": "Ge3", "centre's_charge": 0.45, "centre's_neighbours": [{"atoms": "Ge3–Ge6", "group": "GeH₃, which leaves", "length_ang": 2.45, "bond_order": 0.95, "charge": 0.25}, {"atoms": "Ge3–O2", "group": "O(Ge)", "length_ang": 1.835, "bond_order": 0.74, "charge": -0.94, "hydrogen_bonds_accepted": 0, "angle_from_the_leaving_atom": 108}, {"atoms": "Ge3–Ge4", "group": "GeH₃", "length_ang": 2.442, "bond_order": 0.96, "charge": 0.28, "angle_from_the_leaving_atom": 113}, {"atoms": "Ge3–Ge5", "group": "GeH₃", "length_ang": 2.449, "bond_order": 0.95, "charge": 0.25, "angle_from_the_leaving_atom": 112}], "highest_filled_eV": -8.904, "lowest_empty_eV": 1.01}, "etchant_with_its_waters": {"molecules": "C₂H₄O₃ + 3 H₂O", "highest_filled_eV": -11.032}}, "mechanism": "oxidation in several steps", "lowest_path_found": [{"point": "the reactants' complex", "molecules": "Ge₅H₁₂O + C₂H₄O₃ + 3 H₂O", "free_energy_at_25_C_kJ_per_mol": {"ωB97M-V": 16.9, "PBE0-D3(BJ)": 16.3, "r²SCAN-D4": 16.8, "LC-ωPBE-D3(BJ)": 16.4, "ωB97M-V in C-PCM": 35.4}, "energy_without_thermal_terms_by_ωB97M-V_kJ_per_mol": -49.3, "centre": "Ge3", "centre's_charge": 0.42, "centre's_neighbours": [{"atoms": "Ge3–Ge6", "group": "GeH₃, which leaves", "length_ang": 2.445, "bond_order": 0.96, "charge": 0.27}, {"atoms": "Ge3–O2", "group": "O(Ge)", "length_ang": 1.858, "bond_order": 0.69, "charge": -0.88, "hydrogen_bonds_accepted": 2, "angle_from_the_leaving_atom": 105}, {"atoms": "Ge3–Ge4", "group": "GeH₃", "length_ang": 2.45, "bond_order": 0.96, "charge": 0.27, "angle_from_the_leaving_atom": 114}, {"atoms": "Ge3–Ge5", "group": "GeH₃", "length_ang": 2.443, "bond_order": 0.96, "charge": 0.28, "angle_from_the_leaving_atom": 112}]}, {"point": "saddle 1", "what": "Between the two ends of its descents, Ge3–O7 forms.", "unstable_mode_per_cm": "45i", "that_mode_mostly_changes": ["Ge3–O7"], "free_energy_at_25_C_kJ_per_mol": {"ωB97M-V": 78.8, "PBE0-D3(BJ)": 86.3, "r²SCAN-D4": 83.7, "LC-ωPBE-D3(BJ)": 82.7, "ωB97M-V in C-PCM": 99.4}, "energy_without_thermal_terms_by_ωB97M-V_kJ_per_mol": 14.3, "centre": "Ge3", "centre's_charge": 0.38, "centre's_neighbours": [{"atoms": "Ge3–Ge6", "group": "GeH₃, which leaves", "length_ang": 2.438, "bond_order": 0.96, "charge": 0.31}, {"atoms": "Ge3–O2", "group": "OH(Ge)", "length_ang": 1.985, "bond_order": 0.51, "charge": -0.77, "hydrogen_bonds_accepted": 0, "angle_from_the_leaving_atom": 99}, {"atoms": "Ge3–Ge4", "group": "GeH₃", "length_ang": 2.454, "bond_order": 0.97, "charge": 0.29, "angle_from_the_leaving_atom": 115}, {"atoms": "Ge3–Ge5", "group": "GeH₃", "length_ang": 2.44, "bond_order": 0.97, "charge": 0.31, "angle_from_the_leaving_atom": 127}, {"atoms": "Ge3–O7", "group": "O(O)", "length_ang": 3.06, "bond_order": 0.05, "charge": -0.61, "hydrogen_bonds_accepted": 1, "angle_from_the_leaving_atom": 64}]}, {"point": "intermediate 1", "what": "an adduct", "molecules": "Ge₅C₂H₁₆O₄ + 3 H₂O", "free_energy_at_25_C_kJ_per_mol": {"ωB97M-V": 20.3, "PBE0-D3(BJ)": 31.5, "r²SCAN-D4": 26.7, "LC-ωPBE-D3(BJ)": 25.0, "ωB97M-V in C-PCM": 26.9}, "energy_without_thermal_terms_by_ωB97M-V_kJ_per_mol": -42.7, "centre": "Ge3", "centre's_charge": 0.39, "centre's_neighbours": [{"atoms": "Ge3–Ge6", "group": "GeH₃, which leaves", "length_ang": 2.451, "bond_order": 0.96, "charge": 0.28}, {"atoms": "Ge3–O2", "group": "OH(Ge)", "length_ang": 2.533, "bond_order": 0.16, "charge": -0.84, "hydrogen_bonds_accepted": 0, "angle_from_the_leaving_atom": 85}, {"atoms": "Ge3–Ge4", "group": "GeH₃", "length_ang": 2.448, "bond_order": 0.96, "charge": 0.28, "angle_from_the_leaving_atom": 115}, {"atoms": "Ge3–Ge5", "group": "GeH₃", "length_ang": 2.446, "bond_order": 0.96, "charge": 0.29, "angle_from_the_leaving_atom": 129}, {"atoms": "Ge3–O7", "group": "O(O)", "length_ang": 1.992, "bond_order": 0.51, "charge": -0.49, "hydrogen_bonds_accepted": 1, "angle_from_the_leaving_atom": 97}]}, {"point": "saddle 2", "what": "Between the two ends of its descents, Ge6–O7 forms, Ge3–Ge6 breaks, O7–O8 breaks and H33 moves from O2 to O13.", "unstable_mode_per_cm": "507i", "that_mode_mostly_changes": ["O7–O8", "Ge6–O7"], "free_energy_at_25_C_kJ_per_mol": {"ωB97M-V": 103.5, "PBE0-D3(BJ)": 93.1, "r²SCAN-D4": 59.1, "LC-ωPBE-D3(BJ)": 128.7, "ωB97M-V in C-PCM": 117.6}, "energy_without_thermal_terms_by_ωB97M-V_kJ_per_mol": 44.6, "centre": "Ge3", "centre's_charge": 0.52, "centre's_neighbours": [{"atoms": "Ge3–Ge6", "group": "GeH₃(O), which leaves", "length_ang": 2.587, "bond_order": 0.66, "charge": 0.35}, {"atoms": "Ge3–O2", "group": "OH(Ge)", "length_ang": 2.193, "bond_order": 0.31, "charge": -0.8, "hydrogen_bonds_accepted": 0, "angle_from_the_leaving_atom": 89}, {"atoms": "Ge3–Ge4", "group": "GeH₃", "length_ang": 2.446, "bond_order": 0.95, "charge": 0.28, "angle_from_the_leaving_atom": 113}, {"atoms": "Ge3–Ge5", "group": "GeH₃", "length_ang": 2.445, "bond_order": 0.95, "charge": 0.28, "angle_from_the_leaving_atom": 130}, {"atoms": "Ge3–O7", "group": "O(Ge)(O)", "length_ang": 1.91, "bond_order": 0.6, "charge": -0.52, "hydrogen_bonds_accepted": 1, "angle_from_the_leaving_atom": 63}], "other_changing_bonds": [{"atoms": "Ge6–O7", "length_ang": 2.415, "bond_order": 0.25}, {"atoms": "O7–O8", "length_ang": 1.749, "bond_order": 0.6}]}, {"point": "the products' complex", "molecules": "Ge₅H₁₂O₂ + C₂H₄O₂ + 3 H₂O", "free_energy_at_25_C_kJ_per_mol": {"ωB97M-V": -359.6, "PBE0-D3(BJ)": -342.2, "r²SCAN-D4": -345.2, "LC-ωPBE-D3(BJ)": -360.9, "ωB97M-V in C-PCM": -338.8}, "energy_without_thermal_terms_by_ωB97M-V_kJ_per_mol": -424.6, "centre": "Ge3", "centre's_charge": 0.88, "centre's_neighbours": [{"atoms": "Ge3–Ge6", "group": "GeH₃(O), which leaves", "length_ang": 3.303, "bond_order": 0, "charge": 0.8}, {"atoms": "Ge3–O2", "group": "O(Ge)", "length_ang": 1.83, "bond_order": 0.72, "charge": -0.89, "hydrogen_bonds_accepted": 1}, {"atoms": "Ge3–Ge4", "group": "GeH₃", "length_ang": 2.453, "bond_order": 0.93, "charge": 0.26}, {"atoms": "Ge3–Ge5", "group": "GeH₃", "length_ang": 2.445, "bond_order": 0.94, "charge": 0.28}, {"atoms": "Ge3–O7", "group": "O(Ge)", "length_ang": 1.828, "bond_order": 0.72, "charge": -0.89, "hydrogen_bonds_accepted": 2}]}], "barrier": {"at_25_C_kJ_per_mol": {"ωB97M-V": 103.5, "PBE0-D3(BJ)": 93.1, "r²SCAN-D4": 83.7, "LC-ωPBE-D3(BJ)": 128.7, "ωB97M-V in C-PCM": 117.6}, "range_over_the_methods_kJ_per_mol": 45.0, "that_range_as_percent_of_ωB97M-V's_barrier": 43, "by_ωB97M-V_it_runs": "from the separate reactants to saddle 2", "its_parts_by_ωB97M-V_kJ_per_mol": {"energy_in_a_vacuum": 65.8, "the_continuum": -21.2, "zero_point_energy": 1.5, "thermal_enthalpy": 1.9, "minus_T_times_entropy": 55.5}, "the_same_rise_by_the_structures'_B3LYP-D4_kJ_per_mol": 73.8}, "rates": [{"celsius": 25, "barrier_by_ωB97M-V_kJ_per_mol": 103.5, "log10_of_the_rate_per_second_with_1_mol_per_L_of_etchant": {"ωB97M-V": -5.3, "PBE0-D3(BJ)": -3.5, "r²SCAN-D4": -1.9, "LC-ωPBE-D3(BJ)": -9.8, "ωB97M-V in C-PCM": -7.8}, "log10_of_the_dilute_rate_constant_from_the_separate_reactants_by_ωB97M-V_L_per_mol_s": -5.3}, {"celsius": 80, "barrier_by_ωB97M-V_kJ_per_mol": 114.0, "log10_of_the_rate_per_second_with_1_mol_per_L_of_etchant": {"ωB97M-V": -4.0, "PBE0-D3(BJ)": -2.5, "r²SCAN-D4": -1.2, "LC-ωPBE-D3(BJ)": -7.7, "ωB97M-V in C-PCM": -6.1}}], "net_reaction": {"about": "That bond's reaction with the neutral reagent, between separate molecules in the continuum with no explicit water, each at 1 mol/L but for water, which is pure. The path's own products may differ from these, as by taking up water. Against eight measured equilibria, ωB97M-V's net reactions are 28 kJ/mol (109%) too favourable for the four in which HF replaces a borate's OH, and 6 (47%) off on average for the rest.", "smiles": "CC(=O)OO + [GeH3][O][Ge]([GeH3])([GeH3])[GeH3] >> CC(=O)O + [GeH3][O][Ge]([GeH3])([GeH3])[O][GeH3]", "free_energy_at_25_C_kJ_per_mol": {"ωB97M-V": -369.2, "PBE0-D3(BJ)": -348.7, "r²SCAN-D4": -352.9, "LC-ωPBE-D3(BJ)": -367.7, "ωB97M-V in C-PCM": -363.2}, "energy_without_thermal_terms_by_ωB97M-V_kJ_per_mol": -374.0}, "other_saddles_or_held_points": {"about": "These are the structures' own B3LYP-D4 energies, with no thermal terms, above the reactants' complex. None is on the paths above.", "list": [{"between": ["the reactants' complex", "an adduct"], "is_a_saddle": true, "energy_kJ_per_mol": 64.7, "changing_bonds_ang": ["Ge–O 2.46", "O–H 1.54", "O–H 1.11", "O–H 1.03", "O–H 1.35"]}, {"between": ["the reactants' complex", "the products' complex"], "is_a_saddle": true, "energy_kJ_per_mol": 84.1, "changing_bonds_ang": ["Ge–Ge 2.61", "Ge–O 2.31", "Ge–O 2.42", "O–O 1.74"]}]}, "starts_in_the_search": 7869, "series": ["Ge–GeH₃, with GeH₃ or OGeH₃ on the centre, in which what changes is the number of OGeH₃ groups on the centre", "Ge(OGeH₃)(GeH₃)₂–GeH₃ with each etchant"], "structures_ang": {"the separate cluster": ["Ge 2.387 -1.507 -0.501", "O 1.353 -0.585 0.665", "Ge -0.249 0.225 0.286", "Ge -0.897 1.212 2.424", "Ge -1.813 -1.510 -0.451", "Ge 0.155 1.908 -1.448", "H 3.630 -1.904 0.311", "H 1.597 -2.738 -0.983", "H 2.737 -0.577 -1.678", "H -2.254 1.930 2.282", "H 0.157 2.238 2.891", "H -1.028 0.118 3.505", "H -3.243 -0.932 -0.512", "H -1.806 -2.697 0.536", "H -1.444 -2.039 -1.852", "H -1.063 2.850 -1.552", "H 0.382 1.256 -2.827", "H 1.399 2.751 -1.096"], "the reactants' complex": ["Ge -0.996 -1.835 1.126", "O 0.256 -0.883 0.194", "Ge 1.463 -1.608 -1.019", "Ge 2.564 -3.509 0.065", "Ge 3.013 0.220 -1.495", "Ge 0.110 -2.217 -2.963", "O -0.709 1.733 3.254", "O -1.825 1.350 2.447", "C -2.327 2.359 1.696", "C -3.557 1.900 0.972", "O -1.840 3.469 1.652", "O 0.502 3.189 -0.189", "O 1.226 1.212 1.624", "O -0.951 1.124 -1.264", "H -0.747 -1.517 2.606", "H -0.759 -3.318 0.799", "H -2.363 -1.341 0.636", "H 2.780 -3.198 1.560", "H 1.731 -4.801 -0.058", "H 3.935 -3.742 -0.601", "H 3.990 -0.251 -2.592", "H 3.826 0.605 -0.244", "H 2.257 1.460 -2.008", "H -1.071 -3.110 -2.526", "H 0.960 -2.987 -3.994", "H -0.457 -0.950 -3.638", "H 0.082 1.509 2.640", "H -4.433 2.228 1.555", "H -3.585 0.808 0.871", "H -3.591 2.382 -0.013", "H -0.160 3.599 0.393", "H -0.016 2.508 -0.684", "H 1.107 1.949 0.978", "H 0.925 0.410 1.125", "H -0.783 0.862 -2.182", "H -0.558 0.394 -0.726"], "saddle 1": ["Ge 1.391 0.856 3.865", "O 1.455 0.484 2.033", "Ge 0.003 0.624 0.687", "Ge -0.618 2.974 1.029", "Ge 1.410 0.371 -1.291", "Ge -1.555 -1.005 1.616", "O -1.710 -0.890 -1.346", "O -1.854 -0.154 -2.572", "C -2.157 1.129 -2.406", "C -2.246 1.858 -3.718", "O -2.327 1.653 -1.313", "O 1.261 -3.429 0.397", "O 2.895 -1.527 1.375", "O -0.334 -3.056 -1.786", "H 2.483 1.907 4.081", "H 1.681 -0.489 4.535", "H -0.029 1.377 4.073", "H -2.091 3.108 1.457", "H -0.381 3.787 -0.257", "H 0.277 3.555 2.145", "H 0.754 1.103 -2.473", "H 1.688 -1.090 -1.667", "H 2.749 1.069 -0.967", "H -1.189 -1.175 3.109", "H -2.987 -0.448 1.530", "H -1.481 -2.379 0.937", "H -0.858 -2.191 -1.673", "H -1.427 2.593 -3.759", "H -3.197 2.408 -3.759", "H -2.167 1.178 -4.576", "H 0.693 -3.274 -0.405", "H 2.301 -2.213 0.962", "H 2.062 -0.311 1.799", "H 3.508 -1.260 0.672", "H 0.251 -2.897 -2.541", "H 1.747 -4.245 0.208"], "intermediate 1": ["Ge 3.385 2.008 0.233", "O 1.602 2.038 0.634", "Ge -0.139 0.478 -0.341", "Ge 0.583 1.151 -2.582", "Ge -1.636 2.084 0.738", "Ge 1.188 -1.307 0.689", "O -1.696 -0.659 -0.846", "O -1.227 -1.871 -1.465", "C -1.572 -1.976 -2.766", "C -1.006 -3.234 -3.356", "O -2.231 -1.146 -3.356", "O 1.144 1.557 3.272", "O -0.704 -0.470 3.557", "O -2.599 -1.293 1.705", "H 3.646 3.262 -0.614", "H 3.645 0.719 -0.562", "H 4.142 2.031 1.569", "H -0.571 1.882 -3.297", "H 0.961 -0.094 -3.410", "H 1.801 2.091 -2.524", "H -1.241 3.498 0.269", "H -1.584 2.029 2.272", "H -3.080 1.798 0.278", "H 2.068 -1.943 -0.409", "H 2.109 -0.780 1.801", "H 0.263 -2.400 1.258", "H -0.215 -1.285 3.745", "H -0.651 -3.929 -2.585", "H -1.772 -3.711 -3.983", "H -0.159 -2.949 -4.002", "H 0.460 0.845 3.334", "H -3.416 -0.785 1.818", "H -1.356 -0.726 2.860", "H 0.735 2.329 3.692", "H -2.331 -1.131 0.770", "H 1.457 1.890 1.605"], "saddle 2": ["Ge 1.193 1.013 3.703", "O 1.545 0.428 1.984", "Ge 0.220 0.494 0.238", "Ge -0.503 2.802 0.599", "Ge 2.159 0.135 -1.208", "Ge -1.319 -1.230 1.401", "O -1.223 -0.219 -0.790", "O -1.555 0.454 -2.370", "C -2.587 1.254 -2.351", "C -2.788 1.971 -3.672", "O -3.319 1.452 -1.381", "O 1.214 -3.539 0.206", "O 2.621 -1.979 1.939", "O -0.183 -2.510 -1.933", "H 2.158 2.180 3.945", "H 1.454 -0.191 4.615", "H -0.274 1.451 3.669", "H -1.846 2.839 1.349", "H -0.676 3.461 -0.783", "H 0.556 3.578 1.406", "H 1.708 0.264 -2.676", "H 2.800 -1.247 -0.998", "H 3.207 1.224 -0.904", "H -0.449 -1.630 2.617", "H -2.552 -0.456 1.900", "H -1.748 -2.514 0.678", "H -0.587 -1.678 -1.585", "H -2.358 2.981 -3.571", "H -3.865 2.071 -3.871", "H -2.290 1.458 -4.505", "H 0.529 -4.003 0.710", "H 2.108 -2.518 1.281", "H 1.988 -0.477 1.985", "H 3.525 -1.951 1.589", "H 0.402 -2.222 -2.650", "H 0.734 -3.143 -0.564"], "the products' complex": ["Ge 0.273 -3.101 -0.017", "O -0.641 -1.520 -0.073", "Ge -0.886 -0.299 1.267", "Ge -1.978 -1.418 3.157", "Ge -1.883 1.648 0.174", "Ge 1.974 -0.573 2.897", "O 0.825 0.183 1.690", "O 0.405 -0.067 -2.934", "C -0.777 -0.283 -3.199", "C -1.416 0.110 -4.500", "O -1.602 -0.876 -2.360", "O 2.176 3.216 -0.814", "O 1.182 2.971 1.822", "O 2.082 0.497 -0.788", "H -0.107 -3.793 1.300", "H -0.226 -3.854 -1.257", "H 1.771 -2.774 -0.091", "H -0.976 -2.314 3.905", "H -2.534 -0.351 4.116", "H -3.133 -2.271 2.604", "H -2.110 2.749 1.223", "H -0.943 2.155 -0.931", "H -3.236 1.235 -0.434", "H 3.343 -0.006 2.499", "H 1.889 -2.097 2.735", "H 1.525 -0.115 4.293", "H 1.416 0.213 -1.449", "H -1.923 -0.759 -4.945", "H -0.669 0.512 -5.193", "H -2.186 0.872 -4.300", "H 3.104 3.487 -0.871", "H -1.156 -1.117 -1.471", "H 1.023 2.003 1.807", "H 1.546 3.157 0.930", "H 1.655 0.356 0.087", "H 2.192 2.225 -0.876"]}, "run_times": ["search by a learned potential (OrbMol-v2) plus a model of solvation (36 atoms): 1,108 s on 32 vCPUs (AMD EPYC).", "convergence of saddles, with the descents to their ends, by B3LYP-D4 in C-PCM water, in PySCF, 5 runs (36 atoms): 1,937 to 6,983 s each on 16 vCPUs (AMD EPYC, Intel Xeon).", "relaxation of the lowest candidates by B3LYP-D4 in C-PCM water, in PySCF, 3 runs (36 atoms): 1,371 to 2,517 s each on 16 vCPUs (AMD EPYC).", "vibrations by B3LYP-D4 in C-PCM water, in PySCF, 10 runs (36 atoms): 1,237 to 2,185 s each on 32 vCPUs (AMD EPYC, Intel Xeon).", "def2-TZVPD single points in PySCF, in four functionals in SMD water, and in ωB97M-V also in C-PCM and a vacuum, 6 runs (36 atoms): 894 to 1,436 s each on 16 vCPUs (AMD EPYC, Intel Xeon).", "search by a learned potential (OrbMol-v2) plus a model of solvation, 3 runs (18 to 19 atoms): 183 to 634 s each on 16 vCPUs (AMD EPYC).", "relaxation of the lowest candidates by B3LYP-D4 in C-PCM water, in PySCF, 2 runs (18 to 19 atoms): 352 to 475 s each on 8 vCPUs (AMD EPYC, Intel Xeon).", "vibrations by B3LYP-D4 in C-PCM water, in PySCF, 3 runs (18 to 19 atoms): 214 to 982 s each on 16 vCPUs (AMD EPYC).", "relaxation of the lowest candidates by B3LYP-D4 in C-PCM water, in PySCF, 3 runs (8 to 18 atoms): 30 to 246 s each on 4 vCPUs (AMD EPYC).", "search by a learned potential (OrbMol-v2) plus a model of solvation, 2 runs (8 to 9 atoms): 22 to 279 s each on 4 vCPUs (AMD EPYC).", "vibrations by B3LYP-D4 in C-PCM water, in PySCF, 2 runs (8 to 9 atoms): 50 to 58 s each on 4 vCPUs (AMD EPYC).", "def2-TZVPD single points in PySCF, in four functionals in SMD water, and in ωB97M-V also in C-PCM and a vacuum, 5 runs (8 to 19 atoms): 44 to 610 s each on 4 vCPUs (AMD EPYC)."]}